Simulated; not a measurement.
{"formula": "Hf2TiO6", "space_group": "P4_2/mnm", "property": "band gap under pressure", "method": {"name": "r²SCAN, from cells of slightly less and more volume with the shape and atoms relaxed, at 0 K", "program": "dft", "known_error": "In our tests of r²SCAN on nine mostly stiff crystals without moments, the gap's dE/d ln V was on average 1.0 eV from the measured one and its dE/dP 7 meV per GPa, though a soft crystal's error per GPa can be many times that."}, "notes": ["The slopes leave out spin–orbit coupling, which can change them.", "The remaining notes are on the crystal's structure and ground state.", "In a wide-gap oxide of Ti, V, Nb, Ta, Mo or W, the gap in r²SCAN is typically 0 to 15% below the measured edge of absorption, by our tests."], "structure": {"cell": {"a": 4.756, "c": 9.4}, "sites": [["Hf", "4e", 0, 0, 0.3329], ["Ti", "2a", 0, 0, 0], ["O", "4f", 0.2956, 0.2956, 0], ["O", "8j", 0.3089, 0.3089, 0.3411]], "relaxed_in": "r²SCAN", "starting_structure": "a calculated one from the Alexandria database"}, "values": {"gap_slope_with_pressure_meV_per_GPa": 17.8, "gap_slope_with_log_volume_eV": -4.03, "least_direct_gap_slope_with_log_volume_eV": -3.57, "hydrostatic_bulk_modulus_GPa": 226}, "ground_state": {"method": "r²SCAN", "program": "dft", "energy_above_hull_meV_per_atom": 50, "band_gap_eV": 3.07, "band_gap_with_spin_orbit_eV": 3.07, "magnetic_order": "none"}, "notes_on_the_results": {"notes": ["With 2% less and more volume (steps of 0.02 in ln V), and the shape and atoms relaxed, the pressure changes by +4.74 and −4.32 GPa, which is a bulk modulus of 226 GPa. Each 1% of volume changes a by 0.40% and c by 0.21%.", "The r²SCAN gap changes by +79 meV when squeezed and by −82 meV when stretched, so dE/d ln V is −4.03 eV and dE/dP is 17.8 meV per GPa.", "The least direct gap changes by +74 meV when squeezed and by −69 meV when stretched, so its dE/d ln V is −3.57 eV and its dE/dP is 15.8 meV per GPa."]}, "run_times": {"this_property": ["r²SCAN relaxation in a fixed cell, 5 runs (18 atoms, 192 k-points): from 11 s (2 steps) to 21 s (4 steps) on 16 vCPUs (AMD EPYC), summing to 88 s.", "r²SCAN single point with band energies, 3 runs (18 atoms, 75 k-points, bands at 31 k-points): 18 to 19 s each on 4 vCPUs (AMD EPYC), summing to 55 s.", "Together these used 27 vCPU-minutes."]}}